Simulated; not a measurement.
{"material": "HfRh on AlGaN₂(10-10)", "family": "contacts to nitride semiconductors", "design": {"semiconductor": "AlGaN2", "face": "(10-10)", "contact": "HfRh"}, "name": "HfRh on AlGaN₂(10-10)", "semiconductor": "AlGaN2", "semiconductor_face": "(10-10)", "contact": "HfRh", "contact_structure": "relaxed from COD 1522742", "contact_space_group": "Pm-3m", "spin": "none, so any magnetic order is left out", "terminating_element": null, "segregated_element": null, "method": "Periodic cells of alternating semiconductor and contact, each with two interfaces and its own orientation of the contact, which takes the strain. The learned potential PET-MAD chose each cell's endings and arrangement. Our DFT code then relaxed all but the semiconductor's middle in r²SCAN (PAW, 480 eV). A barrier joins r²SCAN's Fermi level to the bulk's HSE06 band edges through the electrostatic potential in that middle, with spin–orbit coupling in the valence edge. It is the named face's, and the interface energy is the mean of that face's and the opposite one's. The interface energy is against the bulk semiconductor and the strained contact, whose strain energy is the learned potential's, at the chemical potentials given, which are in the middle of any range that is left free, and against the pure element for any added atoms. That with no reservoir has each cell at the potentials that favour it least, of those that the two crystals allow with the difference between the two mixed elements held as given. A relaxation has settled once its forces are under 0.12 eV/Å and the next step promises under 0.03 eV, or once they are under 0.35 eV/Å and two steps have gained under 0.03 eV.", "check_against_measurements": {"summary": "This method failed its comparison with measurements on such contacts. Against published electron barriers of 13 contacts on GaN and AlN, it was 1.16 eV off (root mean square), though studies of n-type and p-type layers differ by more than that among themselves. Within one study, the difference between two contacts was 1.00 eV off, which is worse than the 0.42 eV of predicting none. AlGaN₂, BN, most compounds and interface energies are unchecked. That comparison came before the search was made to favour stoichiometric faces, and a rerun of most of its cases was still worse than predicting none. The calculated gaps of GaN and AlN are 3.15 and 5.61 eV, against a measured 3.43 (Liu et al., MRS Proceedings) and 6.02 (Physical Review B 82, 075208, 2010). So these values are this method's, and aren't known to be a real contact's.", "properties": {}}, "notes": ["this face is nonpolar, but the ordered crystal's two sides differ, so the barrier is one side's, and is rough, as the potential's slope in the semiconductor's middle is followed in a straight line to the face", "every interface is clean and at 0 K; the search lets the outer 3 to 4 Å of each crystal mix, which for a reactive metal can take up most or all of the contact, as that may be only 11 Å thick", "the search is short and can miss the lowest arrangement, and the barriers have no image lowering or band bending", "the k-mesh is shifted to leave out the zone's centre, so states at a band's very edge aren't sampled; a negative barrier means that the Fermi level lies in the band, and its size is rough", "VASP supplied the band edges' small steps from the k-mesh to the true extrema, and the spin–orbit shift", "the two mixed elements' chemical potentials differ as the energies of formation of AlN and GaN do, or as nearly as the contact allows", "in choosing the cells, any more or less N than a stoichiometric face has was priced at whichever end of the semiconductor's range of chemical potentials favours it least", "AlGaN₂ is an ordered crystal, which stands for the alloy with equal parts"], "caution": "Some of these results are doubtful; see the notes after them.", "electron_barrier_eV": 1.51, "hole_barrier_eV": 2.67, "hse06_band_gap_eV": 4.18, "interface_energy_J_per_m2": 0.07, "interface_energy_with_no_reservoir_J_per_m2": 1.04, "values_are": "means over the cells", "cells_without_a_result": 0, "barrier_standard_error_eV": 0.27, "barrier_standard_error_is": "from the 0.27 eV by which such a contact's cells usually scatter", "chemical_potentials_against_the_elements_eV": {"Al": -2.6, "Ga": -0.65, "N": -0.65, "Hf": -0.87, "Rh": -0.87}, "cells": [{"contact_face": "(100)", "contact_strains_percent": [4.5, -3.3], "area_angstrom2": 64.1, "formula": "Al35Ga38Hf30N77Rh24", "electron_barrier_eV": 1.51, "hole_barrier_eV": 2.67, "interface_energy_J_per_m2": 0.07, "rough_electron_barrier_at_the_opposite_face_eV": 1.5, "k_mesh": [4, 4, 1], "largest_force_eV_per_angstrom": 0.13, "relaxation_settled": true, "thickest_mixed_layer_angstrom": 2.9, "contact_atoms": 54, "contact_atoms_over_3.6_angstrom_from_the_semiconductors": 27, "structure_from_the_learned_potential": {"lattice_angstrom": [[6.291, 0.0, 0.0], [0.0, 10.195, 0.0], [-1.552, 4.769, 40.436]], "species": ["Hf", "Hf", "Hf", "Hf", "Hf", "Hf", "Rh", "Rh", "Rh", "Rh", "N", "Rh", "Rh", "Hf", "Ga", "Hf", "Hf", "Hf", "Hf", "Hf", "Ga", "Ga", "N", "N", "Ga", "N", "N", "Al", "N", "N", "N", "Al", "N", "Al", "Al", "N", "N", "Ga", "Ga", "N", "N", "Ga", "Ga", "Al", "Al", "N", "N", "N", "N", "Al", "Al", "N", "N", "N", "N", "Ga", "Ga", "Ga", "Ga", "Al", "N", "Al", "N", "Al", "N", "Al", "N", "Ga", "N", "Ga", "N", "Ga", "N", "Ga", "N", "Al", "N", "Al", "N", "Al", "N", "Al", "N", "Ga", "N", "Ga", "N", "Ga", "N", "Ga", "N", "Al", "N", "Al", "N", "Al", "N", "Al", "N", "Ga", "N", "Ga", "N", "Ga", "N", "Ga", "N", "Al", "N", "Al", "N", "Al", "N", "Al", "N", "Ga", "N", "Ga", "N", "Ga", "N", "Ga", "N", "Al", "N", "Al", "N", "Al", "N", "Al", "N", "Ga", "N", "Ga", "N", "Ga", "N", "Ga", "N", "Al", "Al", "Al", "Al", "N", "N", "N", "N", "N", "N", "N", "N", "Ga", "Ga", "Ga", "Ga", "Al", "Al", "Al", "N", "N", "N", "N", "N", "N", "N", "N", "Ga", "Ga", "Hf", "Hf", "Hf", "Hf", "Hf", "Hf", "Rh", "Rh", "Rh", "Rh", "Rh", "Rh", "Hf", "Hf", "Hf", "Hf", "Hf", "Hf", "Rh", "Rh", "Rh", "Rh", "Rh", "Rh", "Hf", "Hf", "Hf", "Hf", "Hf", "Hf", "Rh", "Rh", "Rh", "Rh", "Rh", "Rh"], "cartesian_positions_angstrom": [[4.497, 7.864, -18.5], [1.313, 7.872, -18.189], [1.525, 4.412, -17.857], [4.626, 4.39, -17.873], [4.639, 1.261, -17.774], [1.611, 1.343, -17.789], [0.066, 9.88, -16.68], [6.238, 6.049, -16.655], [3.021, 9.241, -16.728], [3.1, 6.278, -16.589], [3.13, 1.148, -16.199], [6.246, 3.046, -15.996], [3.111, 3.319, -15.882], [4.991, 8.042, -15.645], [1.404, 7.92, -15.345], [1.566, 0.645, -14.553], [4.641, 0.751, -14.5], [1.541, 5.2, -14.42], [4.688, 5.17, -14.387], [3.18, 7.962, -13.292], [0.067, 2.758, -13.286], [3.052, 2.889, -13.284], [6.271, 0.711, -13.177], [3.114, 0.097, -13.226], [6.13, 7.58, -13.18], [3.115, 5.772, -13.094], [-0.013, 5.548, -13.072], [0.001, 10.235, -11.402], [0.018, 8.315, -11.394], [6.289, 3.192, -11.379], [3.14, 3.238, -11.38], [3.141, 10.188, -11.318], [3.153, 8.282, -11.284], [3.139, 5.144, -11.3], [-0.0, 5.066, -11.274], [4.716, 0.575, -10.473], [1.57, 0.578, -10.469], [4.712, 2.536, -10.477], [1.572, 2.538, -10.462], [4.722, 5.677, -10.409], [1.563, 5.675, -10.404], [1.551, 7.622, -10.406], [4.753, 7.627, -10.399], [1.569, 10.204, -8.623], [4.722, 10.206, -8.625], [4.715, 3.198, -8.658], [1.572, 3.2, -8.65], [1.564, 8.309, -8.626], [4.73, 8.312, -8.624], [4.717, 5.09, -8.592], [1.573, 5.092, -8.588], [3.145, 0.577, -7.733], [6.29, 0.582, -7.729], [3.146, 5.678, -7.71], [-0.002, 5.673, -7.707], [3.146, 2.54, -7.722], [6.288, 2.543, -7.723], [3.146, 7.644, -7.711], [0.002, 7.639, -7.694], [3.146, 0.011, -5.898], [3.145, 8.312, -5.91], [3.146, 5.104, -5.888], [3.145, 3.21, -5.915], [0.0, 0.012, -5.896], [0.0, 8.313, -5.902], [0.0, 5.101, -5.886], [-0.001, 3.208, -5.915], [1.573, 7.647, -4.994], [1.573, 5.681, -4.994], [1.573, 2.55, -4.994], [1.573, 0.584, -4.994], [4.718, 7.647, -4.994], [4.718, 5.681, -4.994], [4.718, 2.55, -4.994], [4.718, 0.584, -4.994], [4.718, 0.012, -3.178], [4.718, 8.314, -3.178], [4.718, 5.109, -3.178], [4.718, 3.217, -3.178], [1.573, 0.012, -3.178], [1.573, 8.314, -3.178], [1.573, 5.109, -3.178], [1.573, 3.217, -3.178], [3.145, 7.647, -2.27], [3.145, 5.681, -2.27], [3.145, 2.55, -2.27], [3.145, 0.584, -2.27], [0.0, 7.647, -2.27], [0.0, 5.681, -2.27], [0.0, 2.55, -2.27], [0.0, 0.584, -2.27], [0.0, 0.012, -0.454], [0.0, 8.314, -0.454], [0.0, 5.109, -0.454], [0.0, 3.217, -0.454], [3.145, 0.012, -0.454], [3.145, 8.314, -0.454], [3.145, 5.109, -0.454], [3.145, 3.217, -0.454], [4.718, 7.647, 0.454], [4.718, 5.681, 0.454], [4.718, 2.55, 0.454], [4.718, 0.584, 0.454], [1.573, 7.647, 0.454], [1.573, 5.681, 0.454], [1.573, 2.55, 0.454], [1.573, 0.584, 0.454], [1.573, 0.012, 2.27], [1.573, 8.314, 2.27], [1.573, 5.109, 2.27], [1.573, 3.217, 2.27], [4.718, 0.012, 2.27], [4.718, 8.314, 2.27], [4.718, 5.109, 2.27], [4.718, 3.217, 2.27], [0.0, 7.647, 3.178], [0.0, 5.681, 3.178], [0.0, 2.55, 3.178], [0.0, 0.584, 3.178], [3.145, 7.647, 3.178], [3.145, 5.681, 3.178], [3.145, 2.55, 3.178], [3.145, 0.584, 3.178], [3.145, 0.012, 4.994], [3.145, 8.314, 4.994], [3.145, 5.109, 4.994], [3.145, 3.217, 4.994], [0.0, 0.012, 4.994], [0.0, 8.314, 4.994], [0.0, 5.109, 4.994], [0.0, 3.217, 4.994], [1.575, 7.637, 5.898], [1.566, 5.676, 5.895], [1.576, 2.567, 5.909], [1.574, 0.602, 5.876], [4.717, 7.637, 5.898], [4.724, 5.676, 5.895], [4.715, 2.567, 5.909], [4.716, 0.602, 5.876], [1.585, 10.206, 7.629], [4.708, 10.206, 7.629], [1.615, 5.119, 7.708], [4.676, 5.119, 7.709], [4.71, 8.323, 7.76], [1.581, 8.323, 7.759], [4.717, 3.214, 7.8], [1.573, 3.214, 7.799], [6.292, 0.605, 8.497], [3.146, 0.648, 8.527], [3.144, 5.661, 8.556], [0.0, 5.657, 8.577], [3.146, 7.522, 8.62], [6.292, 7.611, 8.61], [6.291, 2.544, 8.655], [3.144, 2.639, 8.72], [3.149, 10.114, 10.174], [0.004, 10.148, 10.174], [0.003, 5.012, 10.291], [0.004, 8.317, 10.501], [3.148, 8.267, 10.525], [0.002, 3.084, 10.644], [3.142, 3.085, 10.882], [4.711, 0.356, 11.229], [1.585, 0.358, 11.229], [4.933, 5.721, 11.362], [1.353, 5.724, 11.369], [4.726, 7.653, 11.467], [1.573, 7.652, 11.47], [4.771, 2.338, 11.92], [1.524, 2.337, 11.932], [3.14, 4.946, 11.936], [0.012, 9.689, 12.83], [3.156, 9.725, 12.84], [-0.015, 5.73, 13.027], [4.772, 7.867, 14.218], [1.556, 7.86, 14.23], [4.74, 3.834, 14.267], [1.616, 3.848, 14.272], [4.752, 0.756, 14.609], [1.587, 0.756, 14.611], [3.179, 5.836, 15.393], [0.034, 2.467, 15.971], [3.176, 2.477, 15.931], [3.169, 9.236, 16.024], [0.022, 9.216, 16.061], [0.039, 5.788, 15.935], [4.737, 4.224, 17.518], [4.759, 0.869, 17.679], [4.691, 7.362, 17.336], [1.608, 4.213, 17.532], [1.593, 0.873, 17.687], [1.622, 7.381, 17.376], [3.22, 2.552, 19.108], [3.133, 9.235, 19.148], [3.154, 5.908, 19.097], [0.07, 2.543, 19.247], [-0.023, 9.234, 19.174], [-0.01, 5.929, 19.172], [4.707, 4.439, 20.788], [4.678, 0.531, 20.756], [4.689, 7.592, 20.775], [1.542, 4.492, 20.799], [1.498, 0.527, 20.766], [1.56, 7.582, 20.699]]}, "structure_relaxed_in_r2scan": {"lattice_angstrom": [[6.291, 0.0, 0.0], [0.0, 10.195, 0.0], [-1.576, 4.812, 40.384]], "species": ["Hf", "Hf", "Hf", "Hf", "Hf", "Hf", "Rh", "Rh", "Rh", "Rh", "N", "Rh", "Rh", "Hf", "Ga", "Hf", "Hf", "Hf", "Hf", "Hf", "Ga", "Ga", "N", "N", "Ga", "N", "N", "Al", "N", "N", "N", "Al", "N", "Al", "Al", "N", "N", "Ga", "Ga", "N", "N", "Ga", "Ga", "Al", "Al", "N", "N", "N", "N", "Al", "Al", "N", "N", "N", "N", "Ga", "Ga", "Ga", "Ga", "Al", "N", "Al", "N", "Al", "N", "Al", "N", "Ga", "N", "Ga", "N", "Ga", "N", "Ga", "N", "Al", "N", "Al", "N", "Al", "N", "Al", "N", "Ga", "N", "Ga", "N", "Ga", "N", "Ga", "N", "Al", "N", "Al", "N", "Al", "N", "Al", "N", "Ga", "N", "Ga", "N", "Ga", "N", "Ga", "N", "Al", "N", "Al", "N", "Al", "N", "Al", "N", "Ga", "N", "Ga", "N", "Ga", "N", "Ga", "N", "Al", "N", "Al", "N", "Al", "N", "Al", "N", "Ga", "N", "Ga", "N", "Ga", "N", "Ga", "N", "Al", "Al", "Al", "Al", "N", "N", "N", "N", "N", "N", "N", "N", "Ga", "Ga", "Ga", "Ga", "Al", "Al", "Al", "N", "N", "N", "N", "N", "N", "N", "N", "Ga", "Ga", "Hf", "Hf", "Hf", "Hf", "Hf", "Hf", "Rh", "Rh", "Rh", "Rh", "Rh", "Rh", "Hf", "Hf", "Hf", "Hf", "Hf", "Hf", "Rh", "Rh", "Rh", "Rh", "Rh", "Rh", "Hf", "Hf", "Hf", "Hf", "Hf", "Hf", "Rh", "Rh", "Rh", "Rh", "Rh", "Rh"], "cartesian_positions_angstrom": [[4.516, 7.95, -18.441], [1.345, 7.905, -18.172], [1.55, 4.45, -17.867], [4.66, 4.452, -17.864], [4.662, 1.321, -17.741], [1.613, 1.39, -17.774], [0.078, 9.858, -16.719], [6.286, 6.113, -16.661], [3.022, 9.277, -16.644], [3.092, 6.317, -16.567], [3.13, 1.197, -16.232], [6.274, 3.022, -16.0], [3.13, 3.375, -15.893], [5.02, 8.071, -15.568], [1.414, 7.961, -15.258], [1.569, 0.766, -14.542], [4.658, 0.752, -14.47], [1.58, 5.216, -14.397], [4.726, 5.186, -14.363], [3.294, 7.992, -13.351], [0.012, 2.822, -13.29], [3.113, 2.872, -13.266], [6.277, 0.731, -13.169], [3.099, 0.262, -13.203], [6.18, 7.58, -13.182], [3.152, 5.757, -13.093], [0.03, 5.569, -13.046], [-0.005, 10.238, -11.414], [0.017, 8.321, -11.379], [6.29, 3.216, -11.352], [3.142, 3.242, -11.356], [3.131, 10.224, -11.331], [3.152, 8.32, -11.318], [3.147, 5.146, -11.312], [0.011, 5.086, -11.266], [4.716, 0.596, -10.46], [1.559, 0.598, -10.454], [4.719, 2.553, -10.473], [1.567, 2.554, -10.465], [4.725, 5.698, -10.399], [1.579, 5.699, -10.392], [1.567, 7.647, -10.437], [4.744, 7.648, -10.429], [1.567, 10.213, -8.638], [4.72, 10.216, -8.64], [4.718, 3.211, -8.635], [1.572, 3.212, -8.632], [1.57, 8.318, -8.623], [4.726, 8.32, -8.623], [4.717, 5.105, -8.601], [1.579, 5.107, -8.597], [3.144, 0.586, -7.726], [6.289, 0.587, -7.722], [3.149, 5.689, -7.698], [0.002, 5.684, -7.702], [3.146, 2.548, -7.725], [6.29, 2.549, -7.724], [3.147, 7.652, -7.72], [0.003, 7.646, -7.712], [3.146, 0.013, -5.908], [3.146, 8.313, -5.903], [3.146, 5.106, -5.894], [3.146, 3.211, -5.904], [-0.001, 0.014, -5.906], [0.0, 8.314, -5.899], [0.0, 5.105, -5.895], [-0.0, 3.212, -5.903], [1.573, 7.647, -4.994], [1.573, 5.681, -4.994], [1.573, 2.55, -4.994], [1.573, 0.584, -4.994], [4.718, 7.647, -4.994], [4.718, 5.681, -4.994], [4.718, 2.55, -4.994], [4.718, 0.584, -4.994], [4.718, 0.012, -3.178], [4.718, 8.314, -3.178], [4.718, 5.109, -3.178], [4.718, 3.217, -3.178], [1.573, 0.012, -3.178], [1.573, 8.314, -3.178], [1.573, 5.109, -3.178], [1.573, 3.217, -3.178], [3.145, 7.647, -2.27], [3.145, 5.681, -2.27], [3.145, 2.55, -2.27], [3.145, 0.584, -2.27], [0.0, 7.647, -2.27], [0.0, 5.681, -2.27], [0.0, 2.55, -2.27], [0.0, 0.584, -2.27], [0.0, 0.012, -0.454], [0.0, 8.314, -0.454], [0.0, 5.109, -0.454], [0.0, 3.217, -0.454], [3.145, 0.012, -0.454], [3.145, 8.314, -0.454], [3.145, 5.109, -0.454], [3.145, 3.217, -0.454], [4.718, 7.647, 0.454], [4.718, 5.681, 0.454], [4.718, 2.55, 0.454], [4.718, 0.584, 0.454], [1.573, 7.647, 0.454], [1.573, 5.681, 0.454], [1.573, 2.55, 0.454], [1.573, 0.584, 0.454], [1.573, 0.012, 2.27], [1.573, 8.314, 2.27], [1.573, 5.109, 2.27], [1.573, 3.217, 2.27], [4.718, 0.012, 2.27], [4.718, 8.314, 2.27], [4.718, 5.109, 2.27], [4.718, 3.217, 2.27], [0.0, 7.647, 3.178], [0.0, 5.681, 3.178], [0.0, 2.55, 3.178], [0.0, 0.584, 3.178], [3.145, 7.647, 3.178], [3.145, 5.681, 3.178], [3.145, 2.55, 3.178], [3.145, 0.584, 3.178], [3.145, 0.012, 4.994], [3.145, 8.314, 4.994], [3.145, 5.109, 4.994], [3.145, 3.217, 4.994], [0.0, 0.012, 4.994], [0.0, 8.314, 4.994], [0.0, 5.109, 4.994], [0.0, 3.217, 4.994], [1.576, 7.638, 5.911], [1.566, 5.68, 5.879], [1.577, 2.567, 5.927], [1.574, 0.604, 5.866], [4.716, 7.638, 5.911], [4.724, 5.681, 5.878], [4.713, 2.567, 5.927], [4.717, 0.603, 5.866], [1.584, 10.218, 7.64], [4.708, 10.218, 7.641], [1.611, 5.124, 7.709], [4.678, 5.124, 7.708], [4.712, 8.329, 7.744], [1.582, 8.329, 7.743], [4.712, 3.22, 7.784], [1.577, 3.22, 7.785], [6.291, 0.625, 8.491], [3.146, 0.656, 8.513], [3.146, 5.681, 8.53], [-0.001, 5.674, 8.55], [3.147, 7.544, 8.651], [6.293, 7.626, 8.624], [6.29, 2.564, 8.671], [3.145, 2.652, 8.774], [3.146, 10.146, 10.181], [0.002, 10.185, 10.186], [-0.006, 5.032, 10.284], [0.006, 8.346, 10.449], [3.15, 8.286, 10.509], [-0.009, 3.121, 10.597], [3.138, 3.04, 10.787], [4.688, 0.376, 11.22], [1.607, 0.377, 11.223], [4.93, 5.757, 11.335], [1.359, 5.76, 11.322], [4.748, 7.688, 11.463], [1.555, 7.688, 11.463], [4.798, 2.355, 11.937], [1.476, 2.359, 11.941], [3.136, 4.932, 11.796], [0.016, 9.83, 12.827], [3.162, 9.678, 12.808], [-0.001, 5.768, 13.0], [4.815, 7.918, 14.161], [1.512, 7.903, 14.181], [4.741, 3.921, 14.236], [1.69, 3.919, 14.194], [4.731, 0.79, 14.627], [1.637, 0.785, 14.628], [3.175, 5.943, 15.279], [0.055, 2.494, 15.88], [3.191, 2.566, 15.92], [3.178, 9.307, 16.026], [0.021, 9.249, 16.055], [0.032, 5.77, 15.877], [4.777, 4.204, 17.534], [4.785, 1.007, 17.658], [4.683, 7.306, 17.232], [1.621, 4.221, 17.524], [1.612, 1.02, 17.674], [1.631, 7.342, 17.275], [3.276, 2.632, 19.144], [3.146, 9.329, 19.091], [3.162, 5.998, 19.084], [0.122, 2.642, 19.241], [-0.008, 9.329, 19.106], [-0.003, 6.031, 19.118], [4.719, 4.561, 20.737], [4.69, 0.612, 20.713], [4.707, 7.726, 20.719], [1.542, 4.587, 20.767], [1.523, 0.596, 20.744], [1.576, 7.684, 20.684]]}}], "notes_on_the_results": {"notes": ["in its cell the two crystals have mixed, so the interface isn't abrupt: the barrier there is that of the mixed layer found, and not of the contact's own crystal and face, and the interface energy includes the heat of that reaction, as far as this thin cell and short search let it go", "the search could add or remove atoms at the chemical potentials given, as if from a reservoir, and the interface energy includes what that gained; had the two crystals been their only source, with pure elements left over or the alloy's proportions shifted, the same cells would give 1.04 J/m², or less if those elements reacted in turn"]}, "run_times": ["structure search with the learned potential PET-MAD (204 atoms): 619 s on 16 vCPUs (Intel Xeon).", "r²SCAN relaxation in our DFT code (204 atoms): 795 s on 16 vCPUs (AMD EPYC).", "r²SCAN single point in our DFT code (204 atoms): 2,881 s on 16 vCPUs (Intel Xeon)."]}